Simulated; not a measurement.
{"formula": "RbNa2Au3As2", "space_group": "R-3m", "property": "refractive index and optical absorption", "method": {"name": "r²SCAN with spin–orbit coupling, by independent particles, with the shift that would give HSE06's gap without the coupling, and without excitons, local fields or phonons", "program": "dft", "known_error": "In our tests it missed 15 measured gaps of compounds of Tl, Pb or Bi by 0.4 eV on average, mostly too low, and eight refractive indices were 4% too high."}, "notes": ["Each transition is smeared by 0.1 eV, which limits how well an onset is placed.", "The remaining notes are on the crystal's structure and ground state.", "The ground state's two gaps alone don't show whether spin–orbit coupling has inverted the bands.", "With spin–orbit coupling a gap in r²SCAN+rVV10 is usually too narrow, unless the bands are inverted, so it needn't be nearer the real one than the gap without."], "caution": "Some of these results are doubtful; see the notes after them.", "structure": {"cell": {"a": 5.815, "c": 19.708}, "sites": [["Rb", "3a", 0, 0, 0], ["Na", "6c", 0, 0, 0.417], ["Au", "9d", 0.5, 0, 0.5], ["As", "6c", 0, 0, 0.2623]], "relaxed_in": "r²SCAN+rVV10", "starting_structure": "a calculated one, made by putting other elements into a structure from the Materials Project or the Crystallography Open Database and relaxing it with the learned potential PET-OMat"}, "values": {"refractive_index_at_long_wavelengths": 4.14, "electronic_permittivity": 17.1, "refractive_index_at_589_nm": 3.19, "refractive_index_at_589_nm_by_polarisation": {"across c": 3.04, "along c": 4.37}, "birefringence_at_long_wavelengths": 1.406, "birefringence_at_589_nm": 1.331, "abbe_number": null, "onset_of_direct_absorption_at_1_per_μm_eV": 0.36, "onset_above_band_gap_eV": 0.02, "onset_of_direct_absorption_at_10_per_μm_eV": 1.24, "direct_absorption_at_589_nm_per_μm": 47, "efficiency_of_an_ideal_solar_cell_0.5_μm_thick_by_direct_absorption_percent": 6.5}, "ground_state": {"method": "r²SCAN+rVV10", "program": "dft", "energy_above_hull_meV_per_atom": 0, "magnetic_order": "none"}, "notes_on_the_results": {"notes": ["Every transition is moved up by 0.19 eV, which without the coupling would make the least direct gap 0.65 eV, as in HSE06. The coupling narrows r²SCAN's least direct gap by 0.29 eV, to 0.17 eV, which the shift makes 0.36 eV. It narrows r²SCAN's band gap by 0.27 eV, and the same change turns the 0.61 eV in HSE06 into 0.34 eV.", "Some polarisation reaches 1 per μm at 0.36 eV, and at 1.63 eV all of them do, a spread of 1.27 eV. By axis, it is first reached at 0.36 eV across c and 1.63 eV along c.", "Up to 7 eV, the mean ε₂, smoothed by 0.1 eV, has peaks of 15 at 1.7 eV and 10 at 3.8 eV.", "Light of 589 nm lies above the direct gap, so the index there is the real part of a complex one, which we haven't tested and which can change fast with the wavelength. The mean index doesn't rise from 656 nm to 486, where it is 3.72 and 2.66, so it has no Abbe number.", "Sunlight (AM1.5G) offers 68.2 mA/cm² above the band gap of 0.34 eV, of which a film 500 nm thick on a mirror, with no reflection at its front, absorbs 66.5. With only the radiative loss of a perfect absorber with that gap, a film's efficiency would be 6.5%. That is as uncertain as the absorption near the edge.", "Without the coupling, by the same functional and shift, absorption would reach 1 per μm at 0.65 eV, which is 0.04 eV above its band gap of 0.61 eV; the spread between polarisations would be 1.22 eV; at 589 nm the absorption would be 44 per μm and the index 3.66; a film's efficiency would be 18.7%.", "The shift exceeds the unshifted direct gap with the coupling, so the strength of the absorption near the edge is uncertain.", "The onsets share the error of HSE06's gap. In our tests on 27 semiconductors to which it gave under 1 eV, HSE06 missed the measured gap by 0.2 eV on average.", "The remaining notes are on the crystal's structure and ground state.", "In r²SCAN+rVV10, a gap as narrow as this crystal's is often half the real one, or less."]}, "run_times": {"this_property": ["r²SCAN single point, 2 runs (8 atoms): 5 s (4×4×4 k-mesh) and 8 s (200 k-points) on 4 vCPUs (AMD EPYC).", "r²SCAN single point with band energies, 2 runs (8 atoms, 162 k-points): 12 s (bands at 45 k-points) and 18 s (bands at 90 k-points) on 4 vCPUs (AMD EPYC).", "HSE06 single point with band energies (8 atoms, 108 k-points, bands at 2 k-points): 25 s on 16 vCPUs (AMD EPYC).", "r²SCAN+SOC single point with band energies (8 atoms, 108 k-points, with a search for the band edges over many further k-points): 10 s on 16 vCPUs (AMD EPYC).", "r²SCAN+SOC ground state and band symmetries (8 atoms, 6×6×6 k-mesh): 34 s on 16 vCPUs (AMD EPYC).", "r²SCAN+SOC single point with independent-particle optics (8 atoms, 245 k-points, 6,615-point k-mesh for the optics, 186 bands): 6.5 min on 16 vCPUs (AMD EPYC).", "r²SCAN single point with independent-particle optics (8 atoms, 245 k-points, 6,615-point k-mesh for the optics, 93 bands): 56 s on 16 vCPUs (AMD EPYC).", "r²SCAN single point with independent-particle optics (8 atoms, 196 k-points, 93 bands, k·p interpolation between the k-points): 50 s on 4 vCPUs (AMD EPYC).", "Together these used 2.4 vCPU-hours."]}}